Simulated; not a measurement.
{"formula": "US2Cl2", "space_group": "C2/m", "property": "refractive index and optical absorption", "method": {"name": "r²SCAN+rVV10 by independent particles, moved to HSE06's gap, without excitons, local fields, phonons or spin–orbit coupling", "program": "dft", "known_error": "We have no test on magnets, and in our tests on 54 other crystals with direct gaps over 1.2 eV, it missed the refractive index measured below the gap by 3% on average."}, "notes": ["Spin–orbit coupling, which is left out, splits a partly filled f shell, and may change the gap and this spectrum markedly.", "The onsets share the error of HSE06's gap. We have no test on such magnets, and in our tests on four magnetic dioxides of actinides HSE06 missed the measured gap by 0.3 eV on average.", "The remaining notes are on the crystal's structure and ground state.", "A partly filled 5f shell has several states in r²SCAN, and a calculation can end in one that is up to 0.1 eV per atom above the lowest, with another gap and another ranking of the magnetic orders.", "The ground state's moments on uranium are the spins alone, without the orbital moments that spin–orbit coupling brings. The real moments on uranium, and their order, may be quite different, or they may vanish.", "r²SCAN puts the filled 5f levels of uranium too high and the empty ones too low, so the real gap may be much wider than r²SCAN's, as it was by 1.5 to 2 eV in our tests of three dioxides.", "r²SCAN+rVV10 can choose the wrong magnetic order, or give one to a crystal that really has none."], "caution": "Some of these results are doubtful; see the notes after them.", "values": {"refractive_index_at_long_wavelengths": 2.1, "electronic_permittivity": 4.39, "refractive_index_at_589_nm": 2.19, "refractive_index_at_589_nm_by_polarisation": {"at 34° from c": 2.09, "at 12° from a": 2.2, "along b": 2.27}, "birefringence_at_long_wavelengths": 0.133, "birefringence_at_589_nm": 0.18, "abbe_number": null, "onset_of_direct_absorption_at_1_per_μm_eV": 2.67, "onset_above_band_gap_eV": 0.1, "onset_of_direct_absorption_at_10_per_μm_eV": 3.37, "direct_absorption_at_589_nm_per_μm": 0, "efficiency_of_an_ideal_solar_cell_0.5_μm_thick_by_direct_absorption_percent": 7.8}, "structure": {"cell": {"a": 6.775, "b": 12.697, "c": 6.672, "beta": 112.14}, "sites": [["U", "4g", 0, 0.1467, 0], ["S", "4i", 0.1406, 0, 0.3308], ["S", "4i", 0.3265, 0, 0.1471], ["Cl", "8j", 0.2322, 0.2046, 0.7516]], "relaxed_in": "r²SCAN+rVV10", "starting_structure": "a calculated one, made by putting other elements into a structure from the Materials Project or the Crystallography Open Database and relaxing it with the learned potential PET-OMat"}, "ground_state": {"method": "r²SCAN+rVV10", "program": "dft", "energy_above_hull_meV_per_atom": 0, "magnetic_order": "antiferromagnetic"}, "notes_on_the_results": {"notes": ["Every transition is moved up by 1.65 eV, which makes the least direct gap 2.67 eV, as in HSE06. The band gap in HSE06 is 2.57 eV, and without phonons nothing is absorbed between the two.", "The transition across r²SCAN+rVV10's least direct gap is forbidden or nearly so: its Kane energy 2|p|²/m is under 0.01 eV. No transition at that point up to 3.0 eV higher has a mean Kane energy of 1 eV.", "Some polarisation reaches 1 per μm at 2.67 eV, and at 3.31 eV all of them do, a spread of 0.65 eV. The first polarisation lies at 19° from a and the last at 16° from c, 33° apart. In between, the strongest absorption falls back to 0.07 per μm, at 3.16 eV.", "Up to 10 eV, the mean ε₂, smoothed by 0.1 eV, has 5 peaks, of which the lowest in energy and the most prominent are 0.41 at 2.8 eV, 1.8 at 3.5 eV, 2.6 at 4.4 eV and 7.3 at 8.2 eV.", "The mean index rises by 0.1123 from 656 to 486 nm, for an Abbe number of 10.6, which doesn't count, since the crystal absorbs at or near those wavelengths.", "Sunlight (AM1.5G) offers 5.4 mA/cm² above the band gap of 2.57 eV, of which a film 500 nm thick on a mirror, with no reflection at its front, absorbs 3.8 by direct transitions. With only the radiative loss of a perfect absorber with that gap, a film's efficiency would be 7.8%. That is as uncertain as the absorption near the edge.", "The shift exceeds the gap that it corrects, so the strength of the absorption near the edge is uncertain. Where that absorption is strong, the index is uncertain too, even at long wavelengths. In a magnet one shift for all transitions is crude, and those within an ion's own shell, which colour many such crystals, are missing. Local fields would lower the index and the absorption most for light polarised perpendicular to its layers. In our tests on four layered semiconductors, that index less the one within the layers was 0.2 to 0.6 too high, so a large birefringence may be half the real one, and a small one many times too small or of the wrong sign. With uranium, spin–orbit coupling could lower the edge by anything from almost nothing to about 1.2 eV, and no value from this spectrum is corrected for that. If p, d or f levels of uranium form a band edge, spin–orbit coupling mixes them, which can brighten a weak or forbidden transition, though not one that parity forbids, and can shrink the spread between polarisations. r²SCAN+rVV10 misplaces the f levels of uranium, so the transitions from or to them are unreliable."]}, "run_times": {"this_property": ["HSE06 single point with band energies, 2 runs (20 atoms, 18 k-points, bands at 7 k-points, spin-polarised): 6.4 to 8.8 min each on 32 vCPUs.", "PBEsol+U single point, 2 runs (20 atoms, 6 k-points, spin-polarised): 12 s to 2.5 min each on 4 vCPUs.", "PBEsol+U search for the lowest filling of the orbitals (20 atoms, 6 k-points, spin-polarised, light settings): 86 s on 4 vCPUs (AMD EPYC).", "r²SCAN+rVV10 single point with independent-particle optics, 2 runs (20 atoms, 90 k-points, spin-polarised): 92 s (1 k-point for the optics, 79 empty bands) and 36 min (144 empty bands, k·p interpolation between the k-points) on 16 vCPUs (Intel Xeon).", "Together these used 18 vCPU-hours."]}}